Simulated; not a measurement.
{"step": "CH3CH(CH3)OH* → CH3CH(CH3)O* + H*", "covered_by": "F*, 12 in the cell, or 11.6 a nm²", "face": "Ir(111)", "about": "Part of a network of reactions for the thermal atomic layer deposition of Ir on itself. The slab was cut from the crystal at rev-vdW-DF2's lattice (a = 3.859 Å), and is 11.1 Å thick, with its lowest 67% of atoms held. In rev-vdW-DF2's tests of this slab with Cl, CO and an adatom, a finer k-mesh than the energies' moved an energy of adsorption by up to 0.02 eV (1.0%), a wider cell (where the site was the same) by 0.05 eV (2.3%), and more held layers by 0.06 eV (2.9%), where the percentages are of those energies' mean size.", "method": "Plane-wave PAW DFT in our DFT code. rev-vdW-DF2 made the structures and vibrations, from starts that learned potentials proposed, and r²SCAN+rVV10, optB88-vdW and RPBE are single points on those structures. optB88-vdW is close kin to rev-vdW-DF2, so their agreement shows little. RPBE has no dispersion, so it binds large fragments too weakly, to the slab and to each other. A star marks what is adsorbed. Energies are electronic, with no zero-point energy unless they say so. PET-MAD ran with D3 dispersion. The slab is Ir96, with its lowest 64 atoms held, in a cell of 1.03 nm² by 30 Å, with a dipole correction. Its k-mesh is 2×2 shifted for structures and 3×3 shifted for energies, which are extrapolated from a Gaussian smearing of 0.2 eV. Each energy had a search for lower electronic states. rev-vdW-DF2's also tested for a magnet, and the other methods have spin only where it found one. In a bond or a structure the slab's atoms are marked (s) and the layer's (l), and z is from the slab's highest atom under the layer alone. Atoms count as bonded within 1.22 times the sum of their covalent radii plus 0.1 Å, and hollows of different stacking aren't told apart. Wavenumbers are with the slab held still, so by the reduced mass the stretch of a bond to one of its atoms is too low, by up to about half where that atom is much the lighter. The layer is held still too, so the stretch of a heavy atom's bond to one of its light atoms can be several times too low. The layer's copies are spectators, and whatever the equation names is added to them. Every structure has that same count, which stay whole on the slab but are arranged anew, and its energy is taken against the layer alone, as its own search arranged it, which needn't be the lowest way. What is added can squeeze the spectators into the rest of a small cell, which can cost more than on a wide face at this coverage. Only a metal atom that is added, bare or in a complex, may bond to spectators, and not if one of its ligands is their like. Any other bond to one counts as another species, and so as another step. Whether such a layer would form, or last at a process's temperature, isn't tested here. Each reactant and product is at its lowest found, in a cell of its own with the whole layer.", "the_layer_alone_in_rev-vdW-DF2": {"copies_by_their_bonds": {"F to 1 Ir": 12}}, "search": "The learned potential PET-MAD began 18 scans and 40 guesses with the bonds half made, tried tops in 112 further arrangements of the spectators, and refined the lowest. DFT tried 3 of its lowest paths, and a lower one may exist. Moves between sites, of the spectators too, are taken to be faster than the step.", "known_errors": ["Against 15 barriers of small molecules on Ru, Rh, Ir and NiAl, derived from measurements (three are those of functionals that match molecular beams, one of them RPBE), the mean absolute error was 0.41 eV (46% of the mean size) in rev-vdW-DF2, 0.50 (55%) in r²SCAN+rVV10, 0.35 (39%) in optB88-vdW and 0.16 (18%) in RPBE. On average rev-vdW-DF2 put the 7 from the gas 0.56 eV (77%) too low, the 5 splittings on the surface 0.29 eV (31%) too low and the 3 recombinations 0.28 eV (22%) too high. In rev-vdW-DF2, 29 differences between them of over 0.2 eV (0.87 on average) were 58% off, and 86% had the right sign. So rev-vdW-DF2 missed our pass mark (0.2 eV and 25%, with differences under 50% off and 85% right in sign). RPBE met it. Trends between faces are barely tested. No measured case had a halogen, a precursor or a large ligand, or was on Mo or a silicide.", "That check is of clean faces. Among spectators only two values were checked, water's binding among O on Ru and CO's barrier to burning among O on Rh (with 0.44 of a layer, against the measured 0.5), and the mean absolute error was 0.18 eV (20% of the mean size) in rev-vdW-DF2, 0.33 (37%) in r²SCAN+rVV10, 0.18 (21%) in optB88-vdW and 0.27 (30%) in RPBE. These are too few for a pass.", "A lower arrangement may exist. A fragment that is no step's reactant has seldom had such a start.", "Of 161 random states and tops on covered faces, a search twice as long from another seed found one lower by over 0.1 eV for 29 (18%), by 1.12 eV at most, and only a higher one for 25. It found one for 1 of the 2 that had none.", "In 14 random cases with no spin in the narrower cells, VASP's r²SCAN+rVV10 gave the saddles' heights over their two ends within 0.008 eV of this program's on average (1.0% of their mean size), and 0.04 eV at worst."], "outcome": "The top is a saddle that was converged on DFT's forces, with a negative curvature along its mode. DFT relaxations from its two sides gave the structures before and after it. Those could stop at 0.05 eV/Å, so either may be a shelf and no true minimum.", "top_above_the_reactants_eV": {"covered": {"rev-vdW-DF2": 1.39, "r²SCAN+rVV10": 1.52, "optB88-vdW": 1.48, "RPBE": 1.55, "range": "0.16 eV, 11% of their mean size (0.13 eV without RPBE)"}, "clean": {"rev-vdW-DF2": 0.71, "r²SCAN+rVV10": 0.75, "optB88-vdW": 0.75, "RPBE": 0.9}}, "top_above_the_free_molecule_eV": {"covered": {"rev-vdW-DF2": -0.89, "r²SCAN+rVV10": -1.19, "optB88-vdW": -0.93, "RPBE": 0.72, "range": "1.91 eV, 205% of their mean size (0.30 eV without RPBE)", "signs": "differ, but only by RPBE's"}, "clean": {"rev-vdW-DF2": -0.16, "r²SCAN+rVV10": -0.34, "optB88-vdW": -0.16, "RPBE": 0.93}}, "rise_of_the_top_from_the_clean_face_eV": {"rev-vdW-DF2": -0.74, "r²SCAN+rVV10": -0.86, "optB88-vdW": -0.77, "RPBE": -0.21, "range": "0.65 eV, 101% of their mean size (0.12 eV without RPBE)", "signs": "agree"}, "rates": {"about": "By transition-state theory, at kT/h over the highest in free energy of the top and the two sides, with no tunnelling, diffusion or count of equivalent paths. Where two fragments meet, a constant is per site, and is to be multiplied by both coverages. The adsorbate's atoms vibrate harmonically on a rigid slab, with imaginary modes and those under 50 cm⁻¹ raised to that, which understates the entropy of what is loosely bound. They leave out the layer's own vibrations and the entropy of its arrangements. The products apart have no energy here, so no rise to them is counted.", "°C": [200, 300, 400], "forward": {"rev-vdW-DF2_zero_point_change_to_the_top_eV": -0.25, "rev-vdW-DF2_prefactor_over_the_top_at_300_°C_per_s": "4.4e+12", "log10_rate_constant_per_s": {"rev-vdW-DF2": [0.4, 2.6, 4.2], "r²SCAN+rVV10": [-1.0, 1.5, 3.2], "optB88-vdW": [-0.5, 1.8, 3.5], "RPBE": [-1.2, 1.2, 3.0], "range": [1.6, 1.4, 1.2], "range_without_RPBE": [1.4, 1.1, 1.0]}}, "from_the_gas": {"about": "Of an ideal gas that is trapped at every collision, and then either leaves or takes this step, on 15 sites a nm². It assumes a free way to where the path begins, which may be a ready hole in the layer, so the real chance may be orders of magnitude lower.", "collisions_per_site_and_s_at_10_Pa": [10000.0, 9500.0, 8700.0], "log10_chance_per_collision_if_the_way_in_is_free": {"rev-vdW-DF2": [0.0, 0.0, 0.0], "r²SCAN+rVV10": [0.0, 0.0, 0.0], "optB88-vdW": [0.0, 0.0, 0.0], "RPBE": [-10.7, -9.7, -8.9], "range": [10.7, 9.7, 8.9], "range_without_RPBE": [0.0, 0.0, 0.0]}}}, "in_rev-vdW-DF2": {"apart": {"CH3CH(CH3)OH*": "O to 1 Ir", "H*": "H to 1 Ir"}, "along_the_path": {"before": {"eV_against_the_top_on_the_structures_mesh": -1.39, "parting_O11–H12_Å": 1.02, "bonded": "O to 1 Ir"}, "top": {"eV_against_the_top_on_the_structures_mesh": 0.0, "parting_O11–H12_Å": 1.46, "bonded": "H to 1 Ir (×2); O to 1 Ir"}, "after": {"eV_against_the_top_on_the_structures_mesh": -0.5, "parting_O11–H12_Å": 2.72, "bonded": "H to 1 Ir (×2); O to 1 Ir"}}, "at_the_top": {"bonds_to_the_slab_Å": {"H6–Ir(s)": [1.89], "O11–Ir(s)": [2.08], "H12–Ir(s)": [1.74]}, "own_bonds_Å": {"C1–C5": 1.52, "C5–H6": 1.22, "C5–C7": 1.51, "C5–O11": 1.4}, "bader_charge_e": 0.25, "bader_charges_e": {"C1": 0.03, "C5": 0.5, "C7": 0.03, "O11": -0.87}, "work_function_eV": {"the_layer_alone": 8.29, "with_it": 7.01}, "wavenumbers_cm-1": "1060i 97 112 195 205 226 240 248 316 421 473 574 762 833 854 900 922 995 1033 1105 1173 1220 1252 1293 1320 1352 1370 1411 1421 1750 2525 2948 2987 3021 3046 3077", "to_the_nearest_spectators_Å": ["H8–F(l) 2.32", "H10–F(l) 2.47", "H2–F(l) 2.50"], "structure_Å": "C1 0.00 0.00 3.76; H2 -0.14 -1.04 3.44; H3 -0.95 0.37 4.17; H4 0.77 0.03 4.55; C5 0.45 0.86 2.60; H6 -0.47 0.76 1.81; C7 0.60 2.33 2.90; H8 -0.30 2.75 3.38; H9 0.75 2.97 1.97; H10 1.51 2.52 3.49; O11 1.60 0.31 2.01; H12 1.12 -0.95 1.47; Ir(s) -0.71 0.69 -0.06; Ir(s) 1.96 0.70 0.01; Ir(s) 0.65 -1.64 -0.05; F(l) -2.06 3.01 1.90; F(l) 3.34 3.01 1.90; F(l) -2.02 -1.63 1.91"}}, "doubts": ["The barrier to getting through the layer from the gas has no estimate here, and may be what limits this step."], "run_times": ["a search for a fragment's layers with the learned potential PET-MAD (118 atoms): 2,085 s on 16 vCPUs (AMD EPYC).", "anneals by molecular dynamics, and relaxations with a learned potential, and not DFT (108 atoms): 127 s on one shared H100.", "relaxations with a learned potential, and not DFT (108 atoms): 1 s on one shared H100.", "rev-vdW-DF2 relaxation of a slab in our DFT code, 4 runs (108 atoms): 71 to 156 s each on 16 vCPUs (AMD EPYC).", "rev-vdW-DF2 single point on a slab in our DFT code, with a search for lower electronic states, 4 runs (108 to 120 atoms): 86 to 3,318 s each on 16 vCPUs (AMD EPYC, Intel Xeon).", "a search for a fragment's poses with the learned potential PET-MAD (108 atoms): 868 s on 16 vCPUs (AMD EPYC).", "a search for a step's saddles with the learned potential PET-MAD, 2 runs (108 to 120 atoms): 791 to 4,814 s each on 16 vCPUs (AMD EPYC, Intel Xeon).", "a search for a fragment's poses among spectators with the learned potential PET-MAD (120 atoms): 394 s on 16 vCPUs (Intel Xeon).", "rev-vdW-DF2 search for a saddle and its ends in our DFT code, with the learned potential PET-MAD choosing the steps (120 atoms): 4,058 s on 16 vCPUs (Intel Xeon).", "r²SCAN+rVV10 single point on a slab in our DFT code, with a search for lower electronic states, 2 runs (108 to 120 atoms): 534 to 535 s each on 16 vCPUs (AMD EPYC, Intel Xeon).", "optB88-vdW single point on a slab in our DFT code, with a search for lower electronic states, 2 runs (108 to 120 atoms): 103 to 131 s each on 16 vCPUs (AMD EPYC, Intel Xeon).", "RPBE single point on a slab in our DFT code, with a search for lower electronic states, 2 runs (108 to 120 atoms): 83 to 140 s each on 16 vCPUs (AMD EPYC).", "rev-vdW-DF2 force constants of an adsorbate by finite differences in our DFT code, 2 runs (120 atoms): 1,662 to 2,674 s each on 16 vCPUs (AMD EPYC, Intel Xeon)."]}